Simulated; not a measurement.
{"step": "N–H → bare N + H on a nearby anion", "site": "a dangling bond on N, backed by two Si", "place": "0.3 Å into the amorphous SiO₂ from interface 2, Si(110) under nitrided SiO₂", "stack": "nitrided SiO₂ on Si(110)", "series": ["X–H → bare X + H on a nearby anion (X is the site's own atom), at the dangling bond that H131 leaves in a stack of nitrided SiO₂ on Si(110), and in stacks of the same bonding, by the channel's share of Ge"], "model": "The clean cell has 235 atoms and is 10.9 × 11.5 Å in the plane. It repeats 19 Å of Si and 13 Å of amorphous SiO₂, with no vacuum. In the plane the Si has r²SCAN's lattice constant (a = 5.444 Å). The film is one small, fully bonded network of about 2.3 g/cm³, which stands in for the glass. It has five N atoms near interface 1 and three near interface 2, but its band edges and permittivity are taken as the pure oxide's. The channel's atoms with one, two and three bonds to O or N number 11, 0 and 0 at interface 1, and 10, 0 and 1 at interface 2. The cell is one of 48 networks that were annealed by switching bonds under a model of springs, with four H atoms on chosen sorts of site. The learned potential PET-MAD relaxed the lowest, and r²SCAN chose among eight for a low energy, a clean gap, a small field in the channel and a usual density. The cell was aged until 47 anneals and pushes with PET-MAD proposed nothing that r²SCAN put 0.01 eV lower. r²SCAN then relaxed its atoms and its period. A real interface has many local structures, and this is only one.", "method": "Plane-wave PAW DFT in our DFT code, with waves that fade out about a cutoff of 510 eV and end at 561, the one k-point (¼, ¼, ¼) and 0.01 eV of Gaussian smearing. A model of springs sketched routes for this step, with its possible partners and the sides from which they meet. A learned potential followed those, and proposed 3 routes. The meta-GGA r²SCAN took a single point at each one's top, and relaxed the ends of each, with all atoms free in a fixed lattice. It ran a climbing-image nudged elastic band of five inner images on 1 of them. The screened hybrid HSE06 then relaxed that route's ends and band again. The values in the double range-separated hybrid HISS are single points on HSE06's structures. The values in the GGA RPBE are single points on r²SCAN's structures. The periodic images of each stage's fitted dipole are removed by this study's own model of layered dielectrics. Every functional's start, top and end were solved with a search for lower electronic states. This is one step at one site of one model, and another mechanism can be lower. The energies have no vibrations, tunnelling or temperature.", "known_errors": "Against 10 measured activation energies of H₂'s reaction with dangling bonds and of the H's loss, with zero-point terms, HSE06 was 0.35 eV off on average (16% of their size). That missed our marks, but beat predicting no change between like cases. The others' mean misses were: HISS 0.36 eV (17%), r²SCAN 0.39 eV (18%). At the Si and Ge of a channel, its barriers counted from H₂ in the gas were on average 0.33 eV too low (21%), and its energies to free an H atom 0.48 eV too high (18%). Some of the measured barriers count from H₂ dissolved in the oxide, which could move that first error by 0.1 eV (6%) either way. Those are all in Si, SiGe, SiC or SiO₂, and no other material's, passivant's or step's energy was checked. In 162 cases drawn at random, a wider search from another seed found a top over 0.1 eV lower in r²SCAN for 11, by up to 1.05 eV (65% of its barrier). In 124 cases, VASP's r²SCAN barrier on the same structures differed by 0.01 eV on average (0.9%).", "notes": ["In HSE06 and r²SCAN the end lies under 0.03 eV below the top, and so is hardly a minimum."], "conventions": "The reaction energy is the end's less the start's. Each is this route's own local minimum, with the reactants or the products side by side, and their lowest form can lie well under it. Atoms keep their numbers in the clean stack, but for added ones and the site's own H, which follow those, and z runs across the layers. Each near atom is given in one periodic image, so a bond may cross the cell's edge. An IAO charge is an atom's charge in our DFT code's intrinsic atomic orbitals.", "bonds_in_HSE06": {"broken": ["N130–H236"], "formed": ["O180–H236"]}, "barrier_eV": {"HSE06": 2.33, "HISS": 2.5, "r²SCAN": 2.3, "RPBE": 2.15}, "reverse_barrier_eV": {"HSE06": 0.03, "HISS": 0.05, "r²SCAN": 0.03, "RPBE": 0.04}, "reaction_energy_eV": {"HSE06": 2.29, "HISS": 2.45, "r²SCAN": 2.26, "RPBE": 2.1}, "agreement_of_the_functionals": {"spread_of_the_barrier": "0.35 eV, or 15% of HSE06's barrier", "all_give_the_reaction_energy_one_sign": true}, "paths": {"HSE06": {"distance_along_it_angstrom": [0.0, 0.3, 0.66, 1.02, 1.35, 1.67, 2.03], "uncorrected_energy_eV": [0.0, 0.01, 0.15, 0.69, 1.82, 2.33, 2.3], "lengths_angstrom": {"N130–H236": [1.01, 1.01, 1.02, 1.04, 1.24, 1.62, 1.99], "O180–H236": [2.44, 2.39, 2.15, 1.74, 1.35, 1.07, 1.0]}}, "r²SCAN": {"distance_along_it_angstrom": [0.0, 0.28, 0.63, 0.99, 1.34, 1.7, 2.06], "uncorrected_energy_eV": [0.0, 0.01, 0.11, 0.57, 1.73, 2.3, 2.27], "lengths_angstrom": {"N130–H236": [1.02, 1.02, 1.02, 1.03, 1.24, 1.65, 2.02], "O180–H236": [2.43, 2.4, 2.2, 1.8, 1.38, 1.07, 1.0]}}}, "hydrogen's_vibrations_in_r²SCAN": {"moving_atoms_with_all_others_held": ["H236"], "harmonic_modes_per_cm": {"start": [505, 1181, 3328], "top": [186, 934, 2259], "end": [742, 1044, 3042]}, "note": "The top's unstable mode needs atoms that are held here, so it isn't among these, and the top's zero-point term keeps a mode too many.", "zero_point_energy_to_add_eV": {"barrier": {"H": -0.101, "D": -0.072}, "reverse_barrier": {"H": -0.09, "D": -0.064}, "reaction_energy": {"H": -0.012, "D": -0.008}}}, "rates": {"about": "Estimates as (kT/h) exp(−barrier/kT), with any zero-point term above, and with no entropy or tunnelling. They are for atoms that already lie as at that end, so the supply of a reactant isn't in them. A barrier under 0.15 eV has none, nor has a path with no top between its ends, or an end that is held or that lies over a dip. The isotope ratio is from the harmonic partition functions of the modes above. An error of 0.1 eV is a factor of 18 at 125 °C, and of 6 at 400 °C.", "forward at 125 °C": {"log10_per_second": {"HSE06": -15.3, "HISS": -17.4, "r²SCAN": -14.9, "RPBE": -13.0}, "spread_in_decades": 4.4, "rate_over_that_with_D_for_every_moving_H": 2.1}, "forward at 400 °C": {"log10_per_second": {"HSE06": -3.5, "HISS": -4.8, "r²SCAN": -3.3, "RPBE": -2.2}, "spread_in_decades": 2.6, "rate_over_that_with_D_for_every_moving_H": 1.5}}, "electrons_in_HSE06": {"gap of Si, eV": 1.13, "start": {"iao_charges": {"H236": 0.33, "N130": -1.04, "O180": -0.93}}, "top": {"iao_charges": {"H236": 0.42, "N130": -1.18, "O180": -0.8}}, "end": {"iao_charges": {"H236": 0.44, "N130": -1.19, "O180": -0.77}}}, "ends_in_HSE06": {"start": [{"atom": "H236", "bonds_angstrom": {"N130": 1.015}}, {"atom": "N130", "bonds_angstrom": {"H236": 1.015, "Si160": 1.688, "Si3": 1.711}, "bond_angles_degrees": [110.2, 117.6, 131.9]}, {"atom": "O180", "bonds_angstrom": {"Si156": 1.603, "Si160": 1.614}, "bond_angles_degrees": [138.3]}], "end": [{"atom": "H236", "bonds_angstrom": {"O180": 0.997}}, {"atom": "N130", "bonds_angstrom": {"Si160": 1.611, "Si3": 1.659}, "bond_angles_degrees": [131.7]}, {"atom": "O180", "bonds_angstrom": {"H236": 0.997, "Si156": 1.697, "Si160": 1.817}, "bond_angles_degrees": [92.3, 113.2, 132.9]}]}, "near_atoms_in_HSE06_angstrom": {"start": {"H236": [-0.43, -0.67, 0.79], "O180": [0.5, 1.07, -0.64], "N130": [-0.51, 0.08, 1.47], "Si160": [0.29, 1.45, 0.91], "O232": [-0.18, -2.17, -0.39], "Si156": [1.7, 0.66, -1.62], "O195": [1.55, -0.81, -2.23], "O224": [1.73, 1.71, 1.57], "Si3": [-1.51, -0.19, 2.83], "O214": [3.05, 0.63, -0.74], "Si149": [-1.24, -2.49, -1.59], "O194": [1.84, -2.36, 1.26], "N129": [-0.51, 2.99, 0.99], "O221": [-2.52, -1.53, -1.44], "Si146": [0.85, -3.22, 0.32], "O171": [-1.9, 2.49, -1.23], "O207": [1.51, 1.67, -2.88], "Si136": [-0.85, 3.55, -0.6], "O202": [0.4, 3.68, -1.64], "Si1": [-2.79, 1.78, 2.85], "Si138": [0.66, 3.04, -3.1], "Si14": [-0.07, -0.31, 4.7]}, "top, those over 0.1 Å from the start": {"H236": [0.0, 0.0, 0.0], "O180": [0.42, 0.81, -0.54], "N130": [-0.3, 0.13, 1.59], "Si160": [0.34, 1.55, 1.09], "Si156": [1.69, 0.56, -1.62], "O224": [1.86, 1.91, 1.46], "O207": [1.4, 1.6, -2.8]}, "end, those over 0.1 Å from the start": {"H236": [0.04, -0.09, -0.26], "O180": [0.44, 0.77, -0.56], "N130": [-0.25, 0.13, 1.7], "Si160": [0.34, 1.5, 1.1], "Si156": [1.73, 0.56, -1.65], "O195": [1.6, -0.89, -2.27], "O224": [1.87, 1.9, 1.42], "O207": [1.42, 1.61, -2.82], "O202": [0.42, 3.6, -1.56]}}, "run_times": ["r²SCAN relaxation in our DFT code (235 atoms): 43 s on 16 vCPUs (AMD EPYC).", "r²SCAN single point with a search for lower states in our DFT code, 4 runs (235 atoms): 89 to 298 s each on 16 vCPUs (AMD EPYC, AMD EPYC 9755, Intel Xeon).", "sketches of the reaction's routes from a model of springs: 4 s on 2 vCPUs (AMD EPYC).", "searches for saddles and their ends with a learned potential, and not DFT (235 atoms): 19 s on one shared H100.", "r²SCAN single point in our DFT code, 3 runs (235 atoms): 37 to 128 s each on 16 vCPUs (AMD EPYC, Intel Xeon).", "r²SCAN relaxation of a reaction's end in our DFT code, 6 runs (235 atoms): 49 to 244 s each on 16 vCPUs (AMD EPYC, Intel Xeon).", "r²SCAN elastic band in our DFT code (235 atoms): 1,008 s on 16 vCPUs (Intel Xeon).", "HSE06 relaxation in our DFT code (235 atoms): 224 s on 16 vCPUs (AMD EPYC).", "HSE06 single point with a search for lower states in our DFT code (235 atoms): 28 s on one H200.", "HSE06 relaxation of a reaction's end in our DFT code, 2 runs (235 atoms): 184 to 439 s each on 16 vCPUs (Intel Xeon).", "HSE06 elastic band in our DFT code (235 atoms): 1,014 s on 32 vCPUs (AMD EPYC).", "HSE06 single point with a search for lower states in our DFT code, 3 runs (235 atoms): 455 to 556 s each on 32 vCPUs (AMD EPYC).", "HISS single point with a search for lower states in our DFT code, 3 runs (235 atoms): 478 to 630 s each on 32 vCPUs (AMD EPYC, Intel Xeon).", "HISS single point with a search for lower states in our DFT code (235 atoms): 48 s on one H100.", "RPBE single point with a search for lower states in our DFT code, 4 runs (235 atoms): 70 to 95 s each on 16 vCPUs (AMD EPYC, Intel Xeon).", "r²SCAN displacements of hydrogen in our DFT code, 3 runs (235 atoms): 184 to 389 s each on 16 vCPUs (AMD EPYC, Intel Xeon)."]}